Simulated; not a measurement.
{"series": "Mn adatoms at steps of Os", "what_changes": "the step", "about": "These values are gathered from the members' own records, and the series may have further members that aren't given here. A pair of members is compared in the methods that have both. The methods disagree on it if two put it in opposite orders, each by more than any stated margin, and it's otherwise too close to tell if one is within that margin. Signs are counted likewise. A percentage is null where the mean size is within the margin. Agreement between methods doesn't show that they're right.", "quantities": [{"quantity": "barrier for hopping along the step's foot, in eV", "methods_and_checks": ["Plane-wave PAW in the DFT code. Sites and paths were searched on a learned potential that was corrected to each member's first method, and were converged in every semilocal one, while any hybrid's values are single points. The steps lie only four to six rows apart, and wider terraces weren't tried. That, the slab's thinness and its k-mesh can each move a small value by a large part of itself. A barrier for hopping is the highest saddle on the lowest route that was found from the adatom's lowest site to a copy of it, less that site's energy. Against 5 measured barriers along steps, r²SCAN+rVV10's median error is 35% (0.27 eV), and against 10 measured Ehrlich–Schwoebel barriers it is 0.15 eV (120% of their mean size), with 0.68 eV the worst. PBEsol's are 39% and 136%, and RPBE's 30% and 98%. Always guessing the median measured value would err by 18% and 0.05 eV (44%), so both miss our marks. It was noticed afterwards that one measured descent probably counts from a trap at the step's brink. Counted so, r²SCAN+rVV10's median error falls to 0.10 eV (85%), which still misses. Real steps have kinks, at which descent can be easier."], "members": [{"member": "a B step (with a triangular microfacet) of Os(0001)", "r²SCAN+rVV10": 0.264, "PBEsol": 0.373, "RPBE": 0.291}, {"member": "an A step (with a square microfacet) of Os(0001)", "r²SCAN+rVV10": 0.612, "PBEsol": 0.754, "RPBE": 0.614}], "agreement": {"margin": 0.02, "all methods": {"on_each_member's_sign": {"agree": 2, "disagree": 0}, "on_each_pair's_order": {"agree": 1, "disagree": 0}}, "PBEsol against r²SCAN+rVV10": {"on_each_member's_sign": {"agree": 2, "disagree": 0}, "on_each_pair's_order": {"agree": 1, "disagree": 0}, "mean_difference": 0.126, "mean_absolute_difference_as_percent_of_the_mean_size": 28.7, "mean_absolute_difference_in_changes_between_members_as_percent_of_their_mean_size": 9.5}, "RPBE against r²SCAN+rVV10": {"on_each_member's_sign": {"agree": 2, "disagree": 0}, "on_each_pair's_order": {"agree": 1, "disagree": 0}, "mean_difference": 0.0145, "mean_absolute_difference_as_percent_of_the_mean_size": 3.3, "mean_absolute_difference_in_changes_between_members_as_percent_of_their_mean_size": 7.2}}}, {"quantity": "Ehrlich–Schwoebel barrier, by a hop, in eV", "methods_and_checks": ["Plane-wave PAW in the DFT code. Sites and paths were searched on a learned potential that was corrected to each member's first method, and were converged in every semilocal one, while any hybrid's values are single points. The steps lie only four to six rows apart, and wider terraces weren't tried. That, the slab's thinness and its k-mesh can each move a small value by a large part of itself. An Ehrlich–Schwoebel barrier is the descent's saddle less that of the terrace's hop. Against 5 measured barriers along steps, r²SCAN+rVV10's median error is 35% (0.27 eV), and against 10 measured Ehrlich–Schwoebel barriers it is 0.15 eV (120% of their mean size), with 0.68 eV the worst. PBEsol's are 39% and 136%, and RPBE's 30% and 98%. Always guessing the median measured value would err by 18% and 0.05 eV (44%), so both miss our marks. It was noticed afterwards that one measured descent probably counts from a trap at the step's brink. Counted so, r²SCAN+rVV10's median error falls to 0.10 eV (85%), which still misses. Real steps have kinks, at which descent can be easier."], "members": [{"member": "a B step (with a triangular microfacet) of Os(0001)", "r²SCAN+rVV10": 0.483, "PBEsol": 0.403, "RPBE": 0.368}, {"member": "an A step (with a square microfacet) of Os(0001)"}]}, {"quantity": "energy at the step's foot, from the terrace, in eV", "methods_and_checks": ["Plane-wave PAW in the DFT code. Sites and paths were searched on a learned potential that was corrected to each member's first method, and were converged in every semilocal one, while any hybrid's values are single points. The steps lie only four to six rows apart, and wider terraces weren't tried. That, the slab's thinness and its k-mesh can each move a small value by a large part of itself. It is negative where the step's foot binds the adatom more strongly than the terrace does. It wasn't checked against measurements."], "members": [{"member": "a B step (with a triangular microfacet) of Os(0001)", "r²SCAN+rVV10": -0.461, "PBEsol": -0.589, "RPBE": -0.416}, {"member": "an A step (with a square microfacet) of Os(0001)"}]}, {"quantity": "adsorption energy at the step's foot, in eV", "methods_and_checks": ["Plane-wave PAW in the DFT code. Sites and paths were searched on a learned potential that was corrected to each member's first method, and were converged in every semilocal one, while any hybrid's values are single points. The steps lie only four to six rows apart, and wider terraces weren't tried. That, the slab's thinness and its k-mesh can each move a small value by a large part of itself. An adsorption energy is from the clean slab and the free atom, and is negative where the atom binds. Against 26 measured adsorption energies of metal atoms, nearly all on metals, r²SCAN+rVV10's median error is 26% (0.53 eV; always guessing the measured median gives 15%), and it binds too strongly in 21. That misses our mark of 10%."], "members": [{"member": "a B step (with a triangular microfacet) of Os(0001)", "r²SCAN+rVV10": -4.239, "PBEsol": -4.681, "RPBE": -3.607}, {"member": "an A step (with a square microfacet) of Os(0001)", "r²SCAN+rVV10": -4.813, "PBEsol": -5.198, "RPBE": -4.102}], "agreement": {"margin": 0.02, "all methods": {"on_each_member's_sign": {"agree": 2, "disagree": 0}, "on_each_pair's_order": {"agree": 1, "disagree": 0}}, "PBEsol against r²SCAN+rVV10": {"on_each_member's_sign": {"agree": 2, "disagree": 0}, "on_each_pair's_order": {"agree": 1, "disagree": 0}, "mean_difference": -0.414, "mean_absolute_difference_as_percent_of_the_mean_size": 9.1, "mean_absolute_difference_in_changes_between_members_as_percent_of_their_mean_size": 9.9}, "RPBE against r²SCAN+rVV10": {"on_each_member's_sign": {"agree": 2, "disagree": 0}, "on_each_pair's_order": {"agree": 1, "disagree": 0}, "mean_difference": 0.671, "mean_absolute_difference_as_percent_of_the_mean_size": 14.8, "mean_absolute_difference_in_changes_between_members_as_percent_of_their_mean_size": 13.8}}}]}